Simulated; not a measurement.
{"formula": "C18H8F6N2", "space_group": "P2_1/c", "property": "Bader charges", "method": {"name": "r²SCAN+rVV10, with Bader's analysis of the density", "program": "our DFT code", "known_error": "In our tests on over 100 crystals, our DFT code's and VASP's mean charges of an element differed by 0.01 e in the median, and by about 0.3 e at most, in perchlorates, where our DFT code's match a calculation with all the electrons."}, "notes": ["Sites are numbered by element in the order of the structure's list, and are given only where an element's atoms differ by 0.05 e or more.", "A Bader charge is not an oxidation state: in a salt it's usually smaller, and in an alloy it also counts how the atoms share the space.", "Our own script averages the atoms' charges, and gives any maximum of the density on a bond between two like atoms of a non-metal or metalloid to those atoms.", "The remaining notes are on the crystal's structure and ground state.", "In a crystal of molecules, the gap in r²SCAN+rVV10 was typically 35 to 45% narrower than by G₀W₀ in our tests."], "structure": {"cell": {"a": 7.763, "b": 11.68, "c": 8.821, "beta": 117.58}, "sites": [["C", "4e", 0.0882, 0.0205, 0.0587], ["C", "4e", 0.1348, 0.5735, 0.8298], ["C", "4e", 0.1641, 0.0201, 0.2459], ["C", "4e", 0.1928, 0.6767, 0.0947], ["C", "4e", 0.2193, 0.0672, 0.0038], ["C", "4e", 0.2138, 0.5723, 0.0067], ["C", "4e", 0.2738, 0.1132, 0.3421], ["C", "4e", 0.3212, 0.0208, 0.6024], ["C", "4e", 0.3497, 0.1138, 0.5185], ["H", "4e", 0.0554, 0.6479, 0.759], ["H", "4e", 0.2981, 0.1863, 0.2787], ["H", "4e", 0.3812, 0.0207, 0.7404], ["H", "4e", 0.4322, 0.1871, 0.5902], ["N", "4e", 0.3354, 0.1058, 0.9711], ["F", "4e", 0.0221, 0.7309, 1.0007], ["F", "4e", 0.2029, 0.6535, 0.2478], ["F", "4e", 0.3332, 0.7551, 0.1225]], "relaxed_in": "r²SCAN+rVV10", "starting_structure": "a measured one from the Crystallography Open Database"}, "values": {"mean_charges_e": {"C": 0.32, "H": 0.1, "N": -1.23, "F": -0.68}, "charges_of_unlike_sites_e": {"C1": 0.14, "C2": -0.01, "C3": 0.01, "C4": 1.82, "C5": 0.94, "C6": 0.0, "C7": -0.02, "C8": -0.02, "C9": 0.01}, "mean_basin_volumes_Å3": {"C": 9.4, "H": 6.0, "N": 22.3, "F": 15.3}}, "ground_state": {"method": "r²SCAN+rVV10", "program": "our DFT code", "energy_above_hull_meV_per_atom": 329, "magnetic_order": "none"}, "notes_on_the_results": {"notes": ["The remaining notes are on the crystal's structure and ground state.", "Its volume ends 7% smaller than in the measured structure from which it began. The calculation leaves out thermal and zero-point expansion."]}, "run_times": {"this_property": ["Our DFT code, r²SCAN+rVV10 single point with Bader charges (68 atoms, 60 k-points): 1.7 min on 16 vCPUs (Intel Xeon)."]}}